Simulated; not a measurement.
{"formula": "YAgTe2", "space_group": "P-42_1m", "property": "Pockels effect", "method": {"name": "r²SCAN perturbation theory for χ⁽²⁾, the Raman tensors and the Born charges, and r²SCAN+rVV10 finite displacements for the vibrations at Γ, in a clamped cell at 0 K and at low optical frequency", "program": "The DFT code, with our own scripts for combining those by Veithen, Gonze and Ghosez's formula", "known_error": "In our tests on three crystals whose gaps in r²SCAN are under 1.5 eV, CdSe's r was 0.9 times the measured one, GaAs's 1.4 times, and CuCl's had the wrong sign."}, "notes": ["r is in Voigt's notation, with x, y and z along a, b and c. Symmetry gives the entries that aren't listed, and all change sign in the inverted crystal.", "Each largest value is over all polarisations of the light and directions of the field. The field's sense, which isn't given, is the one that makes r positive, and its parts' signs follow that.", "A field E changes the refractive index n by −n³rE/2.", "The values leave out spin–orbit coupling.", "The remaining notes are on the crystal's structure and ground state.", "r²SCAN+rVV10 puts Cu's and Ag's filled d levels too high, so such a compound's gap is typically 0.6 to 1.1 eV too narrow, and can close."], "caution": "Some of these results are doubtful; see the notes after them.", "structure": {"cell": {"a": 7.114, "c": 4.633}, "sites": [["Ag", "2a", 0, 0, 0], ["Y", "2c", 0, 0.5, 0.2001], ["Te", "4e", 0.2026, 0.7026, 0.7129]], "relaxed_in": "r²SCAN+rVV10", "starting_structure": "a calculated one from the Materials Project"}, "values": {"largest_r_pm_per_V": 0.9, "largest_n3r_pm_per_V": 26.7, "largest_n3r_over_the_permittivity_along_the_field_pm_per_V": 1.51, "of_the_largest_r": {"light_polarised": "at θ = 45° from z and φ = 45° from x", "field": "at θ = 87° from z and φ = 45° from x", "electrons_part_pm_per_V": 0.04, "ions_part_pm_per_V": 0.86, "clamped_permittivity_along_the_field": 17.7, "vibrations_that_give_most": [{"frequency_cm-1": 43, "part_pm_per_V": 1.18, "kinetic_energy": "42% on Ag, 35% on Te and 24% on Y"}, {"frequency_cm-1": 113, "part_pm_per_V": 0.74, "kinetic_energy": "64% on Te and 28% on Ag"}, {"frequency_cm-1": 110, "part_pm_per_V": -0.48, "kinetic_energy": "69% on Te and 24% on Ag"}]}, "r_pm_per_V": {"r41": 0.9, "r63": 0.08}, "electrons_parts_pm_per_V": {"r41": 0.04, "r63": 0.03}, "ions_parts_pm_per_V": {"r41": 0.86, "r63": 0.05}, "refractive_indices_for_light_polarised": {"across c": 3.167, "along c": 3.025}}, "ground_state": {"method": "r²SCAN+rVV10", "program": "dft", "energy_above_hull_meV_per_atom": 2, "magnetic_order": "none"}, "notes_on_the_results": {"notes": ["The electrons' response keeps r²SCAN's own gap, which is about 1.1 eV on its k-mesh, though a mesh can miss the band edges. The cell is clamped, as above its acoustic resonances, so the part that a piezoelectric strain adds is left out.", "An error of 0.06 eV/Å² in the force constants could change the largest r by up to about 0.12 pm/V.", "The product n³r is largest for about the same light and field as r.", "The ratio of n³r to the clamped permittivity along the field is largest for about the same light and field as r.", "The remaining notes are on the crystal's structure and ground state.", "Only estimates put some other structures of this formula higher, so one may still be lower. They rest on stored DFT results in the DFT code's r²SCAN, shifted by a fit to the scale of the DFT code's r²SCAN+rVV10. Only the shift depends on structures that a learned potential relaxed."]}, "run_times": {"this_property": ["r²SCAN DFPT Raman tensors and χ⁽²⁾ with their ground state (8 atoms, 80 k-points, 539-point k-mesh for the density and further k-points of its own for the field's response): 16 min on 16 vCPUs (AMD EPYC).", "r²SCAN+rVV10 finite-difference Γ-point phonons with their ground state (8 atoms, 90 k-points): 28 s on 16 vCPUs (AMD EPYC).", "r²SCAN DFPT permittivity and Born charges with their ground state (8 atoms, 90 k-points, further k-points of its own for the field's response): 39 s on 16 vCPUs (AMD EPYC).", "Together these used 4.5 vCPU-hours."]}}